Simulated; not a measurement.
{"formula": "Ba3SbBO3", "space_group": "P6_3/mmc", "property": "band gap under pressure", "method": {"name": "r²SCAN+rVV10, from cells of slightly less and more volume with the shape and atoms relaxed, at 0 K", "program": "dft", "known_error": "In our tests of r²SCAN on nine mostly stiff crystals without moments, the gap's dE/d ln V was on average 1.0 eV from the measured one and its dE/dP 7 meV per GPa, though a soft crystal's error per GPa can be many times that."}, "notes": ["The slopes leave out spin–orbit coupling, which can change them.", "The remaining notes are on the crystal's structure and ground state.", "The gap in r²SCAN+rVV10 is typically 20 to 30% too narrow, by our tests."], "values": {"gap_slope_with_pressure_meV_per_GPa": -46.8, "gap_slope_with_log_volume_eV": 2.28, "least_direct_gap_slope_with_log_volume_eV": 1.35, "hydrostatic_bulk_modulus_GPa": 48.6}, "structure": {"cell": {"a": 5.571, "c": 14.535}, "sites": [["Ba", "2b", 0, 0, 0.25], ["Ba", "4f", "1/3", "2/3", 0.6094], ["Sb", "2a", 0, 0, 0], ["B", "2c", "1/3", "2/3", 0.25], ["O", "6h", 0.4774, 0.9548, 0.25]], "relaxed_in": "r²SCAN+rVV10", "starting_structure": "a calculated one, made by putting other elements into a structure from the Materials Project or the Crystallography Open Database and relaxing it with the learned potential PET-OMat"}, "ground_state": {"method": "r²SCAN+rVV10", "program": "dft", "energy_above_hull_meV_per_atom": 0, "band_gap_eV": 1.89, "band_gap_with_spin_orbit_eV": 1.85, "magnetic_order": "none"}, "notes_on_the_results": {"notes": ["With 2% less and more volume (steps of 0.02 in ln V), and the shape and atoms relaxed, the pressure changes by +1.01 and −0.93 GPa, which is a bulk modulus of 48.6 GPa. Each 1% of volume changes a by 0.24% and c by 0.53%.", "The r²SCAN+rVV10 gap changes by −49 meV when squeezed and by +43 meV when stretched, so dE/d ln V is 2.28 eV and dE/dP is −46.8 meV per GPa.", "The least direct gap changes by −29 meV when squeezed and by +26 meV when stretched, so its dE/d ln V is 1.35 eV and its dE/dP is −27.8 meV per GPa."]}, "run_times": {"this_property": ["r²SCAN+rVV10 relaxation in a fixed cell, 5 runs (16 atoms, 147 k-points): from 8 s (2 steps) to 16 s (4 steps) on 16 vCPUs (AMD EPYC), summing to 56 s.", "r²SCAN+rVV10 single point with band energies, 3 runs (16 atoms, 32 k-points, bands at 20 k-points): 16 to 17 s each on 4 vCPUs (AMD EPYC), summing to 49 s.", "Together these used 18 vCPU-minutes."]}}